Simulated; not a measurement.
{"title": "Ge dissolved in Zr", "series": ["Ge in elemental metals, on the host's site", "Guests in Zr, on the host's site"], "method": "Plane-wave PAW DFT in our DFT code, in a neutral periodic cell of the ideal crystal, of fixed size, at 0 K, with no zero-point energy or spin–orbit coupling. The learned potential PET-MAD-S 1.6 proposed starting structures, and gives none of the values. r²SCAN relaxed them with quicker settings: a 2×2×2 k-mesh, a smearing of 0.2 eV, coarser grids, larger cores for a host's late metals, and plane waves that fade out around 390 eV. r²SCAN's energies are single points at those structures, on a 5×5×4 mesh (interpolated from a coarser one) with that cutoff at 390 eV and a search for lower electronic and magnetic states, and are extrapolated from a smearing of 0.1 eV to none. PBEsol, RPBE and optB86b-vdW gave single points on the coarse mesh, with spin only where r²SCAN has moments and with those structures stretched to each one's own lattice, and take r²SCAN's correction for the mesh.", "definitions": "A solution energy is that of putting one guest atom in the crystal, and is positive where that costs energy. The guest comes from diamond-cubic Ge. A removed host atom joins the host. A relaxation volume is by how much the defect would swell the crystal at a fixed shape (which the bulk modulus also assumes), from the cell's pressure. The strain energy is roughly what that swelling would take off the solution energy, and hasn't been taken off. A route's highest saddle includes the making of any vacancy, and so is its activation energy in equilibrium, along its easiest direction. Routes and sites that aren't listed aren't compared, and may be lower.", "known_errors": "These solution energies haven't been checked against measurements. In metals, solutes' activation energies by vacancies were on average 6% off the measured ones, and their differences 74%. That misses our mark for the differences. In tests, a final mesh 1.6 times as dense moved 9 solution energies by 0.03 eV on average (0.9% of their size, and 0.06 eV at most). Cells of twice the size moved 15 solution energies by 0.05 eV on average (1.4% of their size, and 0.19 eV at most). VASP in our DFT code's place moved 9 solution energies by 0.01 eV on average (0.3% of their size, and 0.03 eV at most).", "host": {"name": "Zr", "structure": "hexagonal close-packed", "space_group": "P6_3/mmc (194)", "r²SCAN lattice constants, Å": [3.245, 3.245, 5.155], "r²SCAN bulk modulus, GPa": 95, "supercell": "96 sites, at least 12.98 Å from their images"}, "sites": {"on the Zr site": {"solution energy, eV": {"r²SCAN": -1.06, "PBEsol": -1.28, "RPBE": -0.95, "optB86b-vdW": -1.18}, "agreement": "r²SCAN, PBEsol, RPBE and optB86b-vdW put it from -1.28 to -0.95 eV, a spread of 31% of r²SCAN's value.", "in r²SCAN": {"guest's nearest atoms' distances, Å": {"Zr": [3.09, 3.09, 3.09, 3.09, 3.09, 3.09, 3.16, 3.16, 3.17, 3.17, 3.17, 3.17]}, "guest's moment, μB": 0.0, "relaxation volume, Å³": -12.7, "those distances in the perfect crystal, Å": {"Zr": [3.19, 3.19, 3.19, 3.19, 3.19, 3.19, 3.24, 3.24, 3.24, 3.24, 3.24, 3.24]}, "guest's distance from the site, Å": 0.0, "largest move of a host atom, Å": 0.1, "strain energy of the fixed cell, eV": 0.02, "atoms around the guest (x y z from it, Å)": "Zr 0.00 1.80 2.51; Zr -1.55 -0.90 2.51; Zr 0.01 1.80 -2.51; Zr -1.56 -0.90 -2.51; Zr 1.56 -0.91 -2.51; Zr 1.56 -0.90 2.51; Zr 1.61 2.72 0.00; Zr -1.55 -2.76 0.00; Zr -1.61 2.72 0.00; Zr -3.17 0.03 0.00; Zr 3.17 0.04 0.00; Zr 1.55 -2.76 0.00"}}}, "compared": {"each route's highest saddle over the guest on its lowest site, eV": {"by vacancies": {"r²SCAN": 3.17, "PBEsol": 3.13, "RPBE": 2.83, "optB86b-vdW": 3.04}}}, "run_times": ["r²SCAN relaxation of the perfect supercell, in our DFT code (96 atoms): 91 s on 16 vCPUs (AMD EPYC).", "r²SCAN single points at the full cutoff, on the fine mesh with a search for lower electronic states, and on the coarse mesh, in our DFT code (96 atoms): 557 s on 16 vCPUs (AMD EPYC).", "single points in PBEsol, RPBE, optB86b-vdW, in our DFT code (96 atoms): 147 s on 8 vCPUs (AMD EPYC).", "relaxations of a reference crystal or molecule in each functional, in our DFT code, 4 runs (2 to 8 atoms): 6 to 17 s each on 8 vCPUs (AMD EPYC).", "a search for single sites' forms with the learned potential PET-MAD-S 1.6, which only proposes structures (96 atoms): 49 s on 4 vCPUs (AMD EPYC).", "r²SCAN relaxations of one site, in our DFT code (96 atoms): 165 s on 8 vCPUs (AMD EPYC 9755).", "r²SCAN single points at the full cutoff, on the fine mesh with a search for lower electronic states, and on the coarse mesh, in our DFT code (96 atoms): 38 s on one H100.", "single points in PBEsol, RPBE, optB86b-vdW, in our DFT code (96 atoms): 15 s on one H100."]}